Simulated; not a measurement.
{"formula": "Na2PbNpCl8", "space_group": "P2/m", "property": "band gap", "method": {"name": "HSE06, without phonons or spin–orbit coupling", "program": "dft", "known_error": "We have no test on such magnets, and in our tests on four magnetic dioxides of actinides HSE06 missed the measured gap by 0.3 eV on average."}, "notes": ["The least direct gap is taken within one spin.", "Spin–orbit coupling, which is left out, splits a partly filled f shell, and may change this gap markedly.", "Coordinates of k are in the reciprocal axes of the conventional cell.", "The remaining notes are on the crystal's structure and ground state.", "A partly filled 5f shell has several states in r²SCAN, and a calculation can end in one that is up to 0.1 eV per atom above the lowest, with another gap and another ranking of the magnetic orders.", "The ground state's moments on neptunium are the spins alone, without the orbital moments that spin–orbit coupling brings. The real moments on neptunium, and their order, may be quite different, or they may vanish.", "r²SCAN puts the filled 5f levels of neptunium too high and the empty ones too low, so the real gap may be much wider than r²SCAN's, as it was by 1.5 to 2 eV in our tests of three dioxides.", "r²SCAN+rVV10 can choose the wrong magnetic order, or give one to a crystal that really has none."], "caution": "The crystal's structure or ground state is in some doubt; see the notes after the results.", "values": {"band_gap_eV": 2.16, "gap_type": "indirect, but nearly direct", "valence_top_at": "zone-boundary point k = (0.5, 0.5, 0)", "conduction_bottom_at": "zone-boundary point k = (0, 0, 0.5)", "least_direct_gap_eV": 2.17, "least_direct_gap_at": "zone-boundary point k = (0.5, 0.5, 0)", "band_gap_with_spin_orbit_eV": null}, "structure": {"cell": {"a": 6.173, "b": 8.476, "c": 6.53, "beta": 91.67}, "sites": [["Na", "2i", 0, 0.2416, 0], ["Pb", "1g", 0.5, 0, 0.5], ["Np", "1h", 0.5, 0.5, 0.5], ["Cl", "2m", 0.2328, 0, 0.1544], ["Cl", "2n", 0.2502, 0.5, 0.1715], ["Cl", "4o", 0.2624, 0.2761, 0.6563]], "relaxed_in": "r²SCAN+rVV10", "starting_structure": "a calculated one from the Alexandria database"}, "ground_state": {"method": "r²SCAN+rVV10", "program": "dft", "energy_above_hull_meV_per_atom": 65, "band_gap_eV": 1.07, "band_gap_with_spin_orbit_eV": 1.13, "magnetic_order": "ferromagnetic", "kind_of_order_is_decided_in_this_method": false}, "notes_on_the_results": {"notes": ["Both edges belong to the majority spin.", "HSE06 was started in more than one way, since it can stay in whichever state of an open shell it begins with.", "The run that is given began from a filling of the orbitals that a search in PBEsol+U had found, with a U on the d or f orbitals in its semilocal first stage alone.", "It ends 12 meV per atom below the state that HSE06 reaches from r²SCAN+rVV10's moments alone, on the same structure.", "HSE06 with spin–orbit coupling isn't set up here for magnets. The change that the coupling makes in r²SCAN+rVV10 would leave a gap of 2.23 eV, but what it does to this partly filled shell there needn't hold in HSE06.", "The remaining notes are on the crystal's structure and ground state.", "The magnetic order is undecided, since the lowest states are too close to rank with confidence."]}, "run_times": {"this_property": ["HSE06 single point with band energies, 2 runs (12 atoms, 24 k-points, bands at 5 k-points, spin-polarised): 3.0 to 3.8 min each on 16 vCPUs (Intel Xeon).", "PBEsol+U single point, 2 runs (12 atoms, 8 k-points, spin-polarised): 17 to 40 s each on 4 vCPUs (Intel Xeon).", "PBEsol+U search for the lowest filling of the orbitals (12 atoms, 8 k-points, spin-polarised, light settings): 2.8 min on 4 vCPUs (Intel Xeon).", "Together these used 2.1 vCPU-hours."]}}